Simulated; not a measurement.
{"formula": "Sr3Cu2Fe2O5S2", "space_group": "I4/mmm", "property": "surface energy and band edges", "of": {"face": "(1 0 5)", "terminations": ["Sr, with O at 0.30 Å beneath it as cut", "O, with Fe at 0.16 Å beneath it as cut"]}, "method": {"name": "r²SCAN on a slab", "program": "dft"}, "notes": ["The cut breaks 12.5 Sr–O (2.52 to 2.90 Å), 6.2 Sr–S (3.13 Å), 3.1 Cu–S (2.40 Å) and 3.1 Fe–O (1.97 Å) bonds per nm², besides 3.1 Cu–Cu (2.76 Å) contacts, for the two new faces together.", "The slab's two sides differ, so its energy and stress are their means, and any pair of numbers is in the order of the terminations.", "The slab is bare and stoichiometric. A learned potential (PET-OMat) chose its cut.", "The remaining notes are on the crystal's structure and ground state.", "r²SCAN can choose the wrong magnetic order, or give one to a crystal that really has none."], "caution": "Some of these results are doubtful; see the notes after them.", "values": {"mean_surface_energy_J_per_m2": null, "ionisation_energy_eV": null, "electron_affinity_eV": null}, "structure": {"cell": {"a": 3.901, "c": 26.477}, "sites": [["Sr", "2a", 0, 0, 0], ["Sr", "4e", 0, 0, 0.1414], ["Cu", "4d", 0, 0.5, 0.25], ["Fe", "4e", 0, 0, 0.4291], ["O", "2b", 0, 0, 0.5], ["O", "8g", 0, 0.5, 0.0811], ["S", "4e", 0, 0, 0.3028]], "relaxed_in": "r²SCAN", "starting_structure": "a calculated one from the Materials Project", "slab": {"atoms": 168, "thickness_A": 18.8, "surface_cell": {"a": 7.8, "b": 16.56, "gamma": 96.8}}}, "ground_state": {"method": "r²SCAN", "program": "dft", "energy_above_hull_meV_per_atom": 0, "magnetic_order": "antiferromagnetic"}, "notes_on_the_results": {"notes": ["As cut, the slab has an electric field inside, from a polar cut or from charge that passes between its sides, and it wasn't relaxed. Another termination of this face needn't have one. Such a field tilts a slab's levels, and makes its energy depend on its thickness. So its figures are unreliable, and none is given as a value.", "The remaining notes are on the crystal's structure and ground state.", "Without a U, the gap in r²SCAN of a compound with moments on an open d shell can be several times too narrow."], "on_the_method": {"known_error": "None applies, since it gives no value."}}, "run_times": {"this_property": ["The learned potential PET-OMat, first guess at the structure, which DFT may not use (28 atoms): 9 s on 4 vCPUs (Intel Xeon).", "The learned potential PET-OMat, screening and relaxations of candidate slabs, 4 runs: from 86 s (at most 96 atoms, 1 face) to 3.9 min (at most 197 atoms, 6 faces) on 16 vCPUs (AMD EPYC), summing to 10 min.", "r²SCAN single point, 17 runs (spin-polarised): from 35 s (28 atoms, 108 k-points) to 31 min (168 atoms, 8 k-points, cell with vacuum) on 16 vCPUs (AMD EPYC), summing to 1.9 h.", "r²SCAN single point (168 atoms, 28 k-points, spin-polarised, cell with vacuum): 38 min on 32 vCPUs (Intel Xeon).", "r²SCAN single point (28 atoms, 9 k-points, spin-polarised, cell with vacuum): 48 s on 4 vCPUs (AMD EPYC).", "r²SCAN relaxation in a fixed cell, 8 runs (spin-polarised, cell with vacuum): from 40 s (28 atoms, 16 k-points, 5 steps) to 11 min (140 atoms, 6 k-points, 10 steps) on 16 vCPUs (AMD EPYC), summing to 46 min.", "r²SCAN relaxation in a fixed cell (168 atoms, 15 k-points, spin-polarised, cell with vacuum, 5 steps): 7.9 min on 32 vCPUs (AMD EPYC).", "HSE06 single point with band energies (28 atoms, 20 k-points, bands at 3 k-points, spin-polarised): 1.7 min on 16 vCPUs (AMD EPYC).", "r²SCAN single point with band energies (28 atoms, 20 k-points, bands at 1 k-point, spin-polarised): 39 s on 4 vCPUs (AMD EPYC).", "r²SCAN single point with band energies, 4 runs (spin-polarised): from 22 s (28 atoms, 60 k-points, bands at 1 k-point) to 21 min (140 atoms, 12 k-points, bands at 17 k-points, cell with vacuum) on 16 vCPUs (AMD EPYC), summing to 35 min.", "HSE06 single point, 2 runs (6 k-points, spin-polarised, cell with vacuum): 11 min (84 atoms) and 34 min (112 atoms) on 32 vCPUs (Intel Xeon).", "HSE06 single point, 2 runs (spin-polarised, cell with vacuum): 86 s (28 atoms, 9 k-points) and 20 min (84 atoms, 6 k-points) on 16 vCPUs (AMD EPYC).", "Together these used 109 vCPU-hours.", "These runs were for 5 cuts of its faces together."]}}